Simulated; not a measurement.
{"property": "adsorption energy", "adsorbate": "SiH2Cl2", "adsorbate_name": "dichlorosilane", "adsorbate_formula": "H2Cl2Si", "surface": "bare Ru(10-10)", "series": ["Adsorption of the chlorosilanes on bare Ru(10-10), changing the number of Cl"], "definition": "The energy of the slab with one adsorbate, less those of the relaxed clean slab and the free adsorbate, so that a negative one means binding. It has no zero-point, thermal or spin–orbit term.", "method": "Plane-wave PAW DFT, with a dipole correction and Gaussian smearing of 0.2 eV, extrapolated to none. r²SCAN+rVV10 relaxed the slabs at a cutoff of 570 eV with a Γ-centred 3×3 mesh. rev-vdW-DF2 and vdW-DF2 each relaxed the lowest structure and its references again, with no search of its own (so a looser form may be lower in it) and with the slab scaled to its own lattice, at 510 eV (570 for vdW-DF2). The free adsorbate is in a box, at Γ with 0.01 eV of smearing. The DFT code's cutoffs are the middle of a smooth edge, and its single points have its search for lower electronic states. The slab's runs have no spin, though r²SCAN+rVV10 would lower the clean one's free energy at this smearing by 0.22 eV by making it magnetic, which is probably an artefact.", "slab": "The slab was cut from the bulk crystal, with 8 atomic layers. The lowest 4 are held at the bulk's places. Its cell has 64 Ru, and one adsorbate on one side, which is 1.09 per nm².", "search": "The learned potential PET-MAD with D3 and another learned potential proposed poses from 208 starts and 48 further moves. DFT took a few steps in 16 trials, and went on to relax 5. The search was for the whole molecule, and didn't look for its reactions, whose products may lie much lower. Starts were put in contact, so a barrier may lie between the gas and a structure here.", "known_errors": "Against 16 measured energies of NH₃ and small organic molecules on Cu, Ag, Au and Pt, r²SCAN+rVV10 failed our check. It missed them by 0.22 eV on average (31% of their mean), always binding too strongly, and changes between like cases by 0.22 eV (42%). The other methods' errors in the energies were 11% in rev-vdW-DF2, 34% in vdW-DF2 and 55% in RPBE (4 cases). None of those adsorbates had Cl or Si. Against the RPA on its own structures, on Cu, Ru, Mo and TiN, r²SCAN+rVV10 bound molecules more strongly by 0.42 eV on average (44%, in 38 cases), and atoms and radicals by 0.45 eV (12%, in 17). rev-vdW-DF2 did so by 21% and 13%. In 70 random cases, two searches that were at least as thorough as this one differed by over 0.05 eV in five (by up to 1.2 eV, or about 50%), and in a sixth only one of them found a minimum with the molecule whole. So a lower structure is missed in a few per cent or more. In 25 cases, 1.3 to 2 times the area moved the energy by 0.02 eV on average (1%), and 0.19 at most. On ten metallic faces two more held layers moved CO's and O's energies by 0.06 eV on average (2%), and by 0.13 at most.", "adsorption_energy_eV": {"r²SCAN+rVV10": -1.11, "rev-vdW-DF2": -0.92, "vdW-DF2": -0.54}, "agreement": "The 3 functionals agree on the sign. They span 0.57 eV, or 51% of r²SCAN+rVV10's value.", "lower_product_from_another_start": {"about": "So in r²SCAN+rVV10 the whole adsorbate is at best metastable. The barrier to this wasn't calculated and may be high, and other products may lie lower.", "binding": "It is split into SiH (bonded to the surface's Ru), H (bonded to the surface's Ru) and 2 × Cl (bonded to the surface's Ru). Within the adsorbate 1 Si–H and 2 Si–Cl bonds opened.", "energy_from_the_same_zero_eV": {"r²SCAN+rVV10": -4.97, "rev-vdW-DF2": -4.53, "vdW-DF2": -2.9}}, "log10_of_the_desorption_rate_per_s": {"about": "Only an estimate, which takes the binding energy for the barrier. Its prefactor of 1e16 per second is assumed, and could be off by two or three powers of ten. Each 0.1 eV of error in the energy is about another, and r²SCAN+rVV10 mostly binds too strongly, so the true rate is probably higher, and may lie outside the range. A reaction may come first.", "150 °C": {"r²SCAN+rVV10": 3, "range_over_the_functionals": [3, 10]}, "300 °C": {"r²SCAN+rVV10": 6, "range_over_the_functionals": [6, 11]}}, "in_r²SCAN+rVV10": {"geometry": {"about": "A bond here is a distance within 0.4 Å of the sum of two covalent radii, or 0.3 Å with H.", "binding": "2 of its Cl are each bonded to 1 Ru of the surface.", "bonds_to_the_surface": {"adsorbate Cl (which had bonds to 1 Si) to surface Ru": {"ang": [2.55, 2.55], "bond_index_ICOBI": [0.19, 0.19]}}, "height_of_its_lowest_Cl_over_the_outermost_Ru_ang": 2.56, "its_most_changed_bonds_free_and_adsorbed_ang": {"Si–Cl": [[2.04, 2.069], [2.04, 2.069]], "Si–H": [[1.473, 1.476], [1.473, 1.472]]}, "largest_move_in_the_slab_but_for_H_ang": {"Ru": 0.04}, "shortest_distance_to_its_periodic_images_ang": 7.16}, "parts_of_the_energy_eV": {"straining_the_slab": 0.03, "straining_the_adsorbate": 0.03, "joining_the_two_in_those_shapes": -1.17}, "rVV10's_term_within_the_whole_eV": -0.45, "bader_charges_e": {"net_on_the_adsorbate's_atoms": 0.0, "at_its_closest_bonds_before_and_after": {"adsorbate Cl (which had bonds to 1 Si)": [-0.78, -0.76], "surface Ru": [-0.06, 0.02]}}, "dipole_of_the_free_adsorbate_debye": 1.12, "work_function_clean_and_covered_eV": [4.83, 3.82], "d_band_centre_of_the_clean_site_from_the_fermi_level_eV": {"Ru": -1.62}, "vibrations": {"about": "Harmonic and unscaled. The slab is fixed but for atoms bonded to the adsorbate (unless 6.5 or more times as heavy as their partner), so some modes are partly the slab's. The zero-point change is with all of it fixed. The adsorbed list has only modes with over 12% of their kinetic energy on the adsorbate. Modes against the surface are rough, and those under 100 cm⁻¹ aren't listed.", "free_per_cm": [2277, 2264, 956, 874, 713, 596, 584, 522, 186], "adsorbed_per_cm": [2266, 2232, 882, 809, 662, 550, 522, 485, 196, 173, 130, 129], "change_of_zero_point_energy_on_adsorption_eV": 0.01}, "structure": {"about": "In Å, from the slab's nearest atom, with z along the outward normal.", "cell_ang": [[10.788, 0.0, 0.0], [-5.394, 8.504, 0.0], [0.0, 0.0, 29.0]], "adsorbate": ["Si 1.37 1.05 3.13", "H 1.37 2.37 2.48", "H 1.37 1.04 4.60", "Cl 3.03 -0.03 2.54", "Cl -0.30 -0.03 2.54"], "nearest_atoms_of_the_slab": ["Ru 0.00 0.00 0.00", "Ru 2.73 0.00 0.00", "Ru 1.36 2.14 -0.70", "Ru 0.01 4.25 -0.03", "Ru 2.72 4.25 -0.03", "Ru 5.43 0.01 -0.04", "Ru -2.70 0.01 -0.04", "Ru 4.07 -2.13 -0.71", "Ru -1.34 -2.13 -0.71", "Ru 4.07 2.14 -0.71"]}}, "as_the_other_functionals_relaxed_it": {"rev-vdW-DF2": {"lattice_longer_by_percent": 0.5, "bond_from_its_Cl_to_Ru_ang": 2.55}, "vdW-DF2": {"lattice_longer_by_percent": 3.6, "bond_from_its_Cl_to_Ru_ang": 2.86}}, "orbital_levels_from_the_vacuum_eV": {"about": "An empty level within 1.2 eV of the vacuum is left out.", "r²SCAN+rVV10": {"free_adsorbate": {"highest_filled": -8.08}}}, "runs_below": "They are those on the slab with its adsorbate, and any that ran out of memory. The references' had like inputs, and are left out with their warnings. The first steps were stopped after six on purpose, which the DFT code can call a failure.", "run_times": ["relaxations with a learned potential, and not DFT (69 atoms): 17 s on one shared H100.", "search for poses with the learned potential PET-MAD-S 1.6.0 and D3 (69 atoms): 657 s on 16 vCPUs (Intel Xeon).", "r²SCAN+rVV10 first steps from several poses in the DFT code, 5 runs (69 atoms): 756 to 4,902 s each on 8 vCPUs (AMD EPYC, Intel Xeon).", "r²SCAN+rVV10 relaxation, 4 runs (69 atoms): 810 to 2,130 s each on 8 vCPUs (AMD EPYC, Intel Xeon).", "r²SCAN+rVV10 forces at displaced structures, for vibrations, in the DFT code (69 atoms): 18,284 s on 8 vCPUs (Intel Xeon).", "run in the DFT code that needed more memory: 1,056 s on 8 vCPUs (Intel Xeon).", "r²SCAN+rVV10 single point (69 atoms): 347 s on 16 vCPUs (Intel Xeon).", "r²SCAN+rVV10 single point (69 atoms): 830 s on 8 vCPUs (Intel Xeon).", "rev-vdW-DF2 relaxation, 2 runs (69 atoms): 150 to 782 s each on 8 vCPUs (AMD EPYC, Intel Xeon).", "rev-vdW-DF2 single point, 2 runs (69 atoms): 71 to 370 s each on 8 vCPUs (AMD EPYC, Intel Xeon).", "vdW-DF2 relaxation, 2 runs (69 atoms): 1,157 to 1,435 s each on 8 vCPUs (Intel Xeon).", "vdW-DF2 single point, 2 runs (69 atoms): 302 to 303 s each on 8 vCPUs (Intel Xeon)."]}